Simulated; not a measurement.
{"material": "amorphous SiO₂/largely crystalline HfO₂ with an oxide layer of 50% Al and 50% Ce, at 10.9×10¹⁴ cations/cm²", "family": "thinner and thicker dipole layers between amorphous silica and largely crystalline hafnia", "design": {"dopant": "Al", "codopant": "Ce", "share": 50, "cations": 12}, "added_cations_1e14_per_cm2": {"Al": 5.44, "Ce": 5.44}, "method": "Learned potentials made this structure. NEP89 quenched the two films, and PET-MAD relaxed them, and then, with every mass set to 25 u, melted the middle of the stack at 5000 K, held it at 3200 K for 4.5 ps, cooled it to 1400 K in 9 ps and then to 100 K, and relaxed it. r²SCAN at 500 eV (PAW, Γ point, dipole correction) then relaxed it for up to 12 steps, towards 0.12 eV/Å. Atoms tagged 0 stayed where the potentials put them, and those tagged 2 moved as one body. The undoped stacks' and crystalline oxides' values were calculated beforehand in the DFT code, with the same PAW files. A threshold shift is the vacuum step of a blank, which is the same stack with a layer of HfO₂, less this stack's. The blank's layer has as many cations as this one. What HSE06 adds to the blank is taken from a blank with eight. No cell was tested for whether bonds still join the silica to the hafnia.", "check_against_measurements": "At this dose the method failed its check. With La, Al and Y, mean shifts from the blank were 0.37 V off, where predicting no shift gives 0.29, though the three came out in the measured order. From the stack with no layer, which wasn't the check's zero, they were 0.20 V off. The measured values were interpolated or scaled from other doses, and the other elements and quantities are unchecked at this one. Measured with Al alone, in other stacks: +40 mV for each 10¹⁴/cm² (Suarez-Segovia et al., IEEE Electron Device Letters), and +0.12 V for 0.56 nm of its oxide (Zheng et al., IEEE Transactions on Electron Devices, 2022). No measured shift was compared for Ce.", "limits": "There is no silicon channel, gate metal or fixed charge, and the layer was put at the interface by hand. The potentials have no explicit long-range electrostatics. PET-MAD's energies favour large dipoles more than r²SCAN's do, so it probably exaggerates differences between layers. The slab's free faces can set its gap. The melt's height is fixed by an assumed volume for each oxide, which the added thickness mostly repeats.", "note": "This is one small glass. Its step scatters from glass to glass by 0.6 to 1.2 V, depending on the layer, so only the mean of many is a prediction. A state's shares are as the DFT code divides it among the atoms, and another division would give other shares.", "zero_of_the_shifts": "The blank only adds HfO₂ to HfO₂, which should shift nothing, yet its vacuum step lies 0.41 ± 0.05 V from that of the stack with no layer, for an unknown cause. So the zero of these shifts is unsure by about that much, and those from the blank were mostly more negative than the measured ones.", "threshold_shift_of_all_cells_V": {"mean": -0.475, "standard_error": 0.065, "cells": 122, "mean_from_the_stack_with_no_layer": -0.058}, "r2SCAN": {"vacuum_step_hafnia_less_silica_eV": -0.529, "slab_gap_eV": 0.975, "highest_filled_state_shares": {"Si": 0.0, "O": 0.94, "Hf": 0.02, "Ce": 0.02, "Al": 0.01}, "lowest_empty_state_shares": {"Si": 0.0, "O": 0.03, "Hf": 0.0, "Ce": 0.97, "Al": 0.0}, "threshold_shift_V": -1.384, "largest_force_left_eV_per_angstrom": 0.067, "dopants": {"Al": {"effective_coordination_number": 4.21, "oxygen_bond_angstrom": 1.807, "share_of_its_oxygens_on_Si": 0.14, "share_of_its_oxygens_on_Hf": 0.57}, "Ce": {"effective_coordination_number": 4.73, "oxygen_bond_angstrom": 2.209, "share_of_its_oxygens_on_Si": 0.26, "share_of_its_oxygens_on_Hf": 0.56}}, "Si_O_Si_bridges": 44, "oxygens_on_one_Si": 8, "O_O_bonds": 0}, "structure_from_the_learned_potentials": {"cell_angstrom": [10.5, 10.5, 30.0], "elements": "Si O Si O O O O O O Si O O O O Si Si O Si O Si O O O O Si O Si Si O O Si O O Si Si Si O O O Si O Si O O O Si Si Si Si O O O O O O O O O O O Si Si O O Si O O Si O O O O O O O Hf Hf O O Hf O O O Hf O O Hf O Hf O O Hf O Hf O O Hf Hf O O Hf O O Hf O O O O Hf Hf Hf O O O O O Hf O Hf O O O O O O O O Hf Hf O O O Hf Hf Hf O O O O O O Hf Hf O O O Ce O Al Al Ce O O Al Al O O O O Ce Ce O O Al O O Ce O O O O O O O O Ce Al", "tags": "000101000011010100011110011110011111011001010010000110010001110111100011112121111121212121212111112212112121222211122122222112111221221212221222111111111111111111111111111111111", "positions_angstrom": [[9.522, 5.212, 6.334], [1.116, 10.161, 7.544], [8.882, 2.516, 6.327], [2.749, 7.412, 12.282], [2.77, 6.05, 5.501], [10.007, 3.866, 19.069], [8.828, 3.955, 5.55], [6.67, 3.954, 8.9], [2.35, 8.626, 5.619], [1.227, 9.735, 5.954], [0.597, 5.797, 11.505], [8.646, 5.685, 12.439], [7.623, 1.512, 6.06], [4.636, 8.21, 10.03], [9.323, 7.994, 6.273], [3.351, 4.419, 9.066], [2.025, 3.406, 5.239], [4.542, 7.228, 8.784], [2.175, 1.933, 7.289], [3.523, 0.441, 10.794], [7.783, 0.735, 10.7], [0.894, 1.773, 9.602], [2.969, 1.885, 11.278], [5.944, 7.46, 7.966], [6.15, 8.318, 6.586], [5.154, 0.419, 10.774], [1.225, 7.324, 11.652], [10.173, 8.017, 9.382], [2.901, 0.212, 9.309], [8.635, 5.38, 7.701], [1.447, 2.0, 5.832], [7.146, 8.842, 10.237], [6.176, 2.689, 10.907], [9.522, 5.647, 11.066], [0.832, 2.844, 13.74], [1.649, 2.698, 10.765], [1.71, 0.561, 5.111], [4.235, 3.085, 9.215], [9.225, 6.924, 10.11], [3.375, 7.465, 6.069], [9.518, 6.581, 5.491], [6.422, 1.16, 11.501], [7.717, 8.217, 6.166], [4.209, 5.746, 9.408], [3.365, 7.484, 7.695], [2.111, 4.739, 6.215], [3.768, 8.614, 12.749], [8.258, 4.146, 8.676], [6.875, 0.624, 7.226], [3.033, 4.495, 7.51], [9.944, 7.774, 7.779], [6.429, 1.243, 13.078], [0.799, 2.977, 12.085], [5.924, 9.937, 6.678], [8.842, 2.826, 7.925], [9.649, 9.496, 9.801], [4.935, 7.755, 5.614], [0.576, 4.932, 6.713], [10.242, 9.147, 5.585], [5.633, 2.385, 15.531], [8.135, 10.015, 9.689], [5.764, 2.714, 9.29], [5.98, 1.523, 8.218], [1.153, 7.874, 10.073], [5.987, 7.965, 10.94], [8.978, 4.371, 10.148], [1.966, 1.734, 14.209], [1.67, 0.915, 8.442], [10.326, 1.927, 5.955], [8.086, 10.448, 8.071], [2.09, 4.092, 10.02], [5.376, 8.413, 12.385], [8.415, 1.217, 21.189], [0.2, 8.124, 12.606], [1.371, 4.723, 24.884], [1.441, 5.238, 19.405], [8.376, 6.168, 23.354], [2.945, 9.241, 19.16], [8.39, 6.424, 21.191], [10.116, 7.835, 20.744], [3.15, 6.397, 19.308], [9.725, 2.703, 14.1], [6.62, 2.332, 22.878], [5.395, 4.367, 15.613], [1.365, 2.28, 24.821], [8.942, 2.956, 16.543], [3.12, 3.575, 24.46], [3.233, 3.883, 18.919], [6.621, 3.582, 24.465], [7.57, 9.144, 14.082], [4.874, 9.974, 24.881], [4.932, 5.172, 19.42], [10.118, 7.575, 22.863], [3.126, 7.838, 20.757], [8.412, 3.698, 21.055], [1.384, 3.729, 20.808], [6.548, 7.899, 20.742], [3.139, 2.664, 20.813], [6.624, 10.302, 23.067], [8.377, 9.98, 24.878], [6.671, 2.477, 20.728], [3.124, 5.046, 23.069], [1.272, 1.174, 21.248], [8.322, 5.124, 19.565], [10.121, 10.301, 23.057], [2.81, 1.434, 19.212], [3.119, 2.325, 22.873], [7.301, 4.158, 14.57], [4.874, 0.917, 23.358], [10.124, 8.829, 24.447], [1.372, 0.914, 23.346], [10.113, 2.329, 22.867], [1.354, 8.971, 21.126], [8.285, 8.0, 17.6], [6.608, 1.197, 19.126], [8.372, 2.287, 24.83], [4.874, 6.164, 23.357], [8.26, 5.526, 17.527], [3.126, 8.827, 24.451], [6.634, 7.58, 22.872], [3.128, 7.574, 22.868], [3.126, 10.298, 23.06], [4.868, 4.726, 24.889], [1.277, 2.859, 17.145], [1.355, 6.426, 21.157], [1.374, 7.532, 24.816], [4.822, 1.235, 21.15], [1.342, 10.39, 19.66], [10.036, 2.499, 20.775], [8.384, 7.536, 24.829], [6.623, 5.053, 23.075], [4.825, 8.978, 20.958], [8.372, 0.921, 23.352], [1.373, 6.16, 23.35], [9.885, 6.714, 17.06], [4.867, 2.282, 24.834], [6.662, 3.962, 19.302], [4.879, 7.533, 24.827], [8.374, 4.73, 24.885], [10.123, 5.047, 23.064], [3.625, 1.047, 16.956], [6.629, 8.83, 24.457], [10.12, 3.576, 24.456], [1.375, 9.974, 24.871], [4.829, 3.746, 20.929], [10.241, 8.153, 15.712], [4.806, 10.492, 19.156], [4.995, 4.984, 13.74], [1.781, 4.306, 16.133], [9.002, 4.028, 15.131], [6.579, 4.756, 12.478], [10.182, 6.439, 19.218], [8.506, 0.265, 16.641], [5.961, 8.738, 14.847], [10.136, 2.645, 17.744], [10.26, 1.31, 18.977], [4.087, 8.971, 14.312], [5.472, 5.411, 17.33], [6.601, 6.544, 19.223], [8.356, 9.981, 18.638], [3.946, 0.984, 14.949], [6.354, 6.412, 11.108], [9.489, 5.734, 15.29], [2.96, 2.547, 17.681], [6.358, 7.269, 15.707], [4.917, 6.432, 21.177], [7.559, 1.15, 15.136], [6.325, 9.057, 18.927], [3.14, 9.919, 11.992], [1.177, 5.549, 17.26], [8.348, 8.902, 20.681], [3.472, 3.739, 16.239], [1.221, 4.228, 14.513], [5.796, 10.317, 15.664], [10.403, 9.112, 19.057], [9.156, 7.693, 14.064], [6.884, 6.737, 17.341]]}, "structure_after_r2SCAN": {"cell_angstrom": [10.5, 10.5, 30.0], "elements": "Si O Si O O O O O O Si O O O O Si Si O Si O Si O O O O Si O Si Si O O Si O O Si Si Si O O O Si O Si O O O Si Si Si Si O O O O O O O O O O O Si Si O O Si O O Si O O O O O O O Hf Hf O O Hf O O O Hf O O Hf O Hf O O Hf O Hf O O Hf Hf O O Hf O O Hf O O O O Hf Hf Hf O O O O O Hf O Hf O O O O O O O O Hf Hf O O O Hf Hf Hf O O O O O O Hf Hf O O O Ce O Al Al Ce O O Al Al O O O O Ce Ce O O Al O O Ce O O O O O O O O Ce Al", "tags": "000101000011010100011110011110011111011001010010000110010001110111100011112121111121212121212111112212112121222211122122222112111221221212221222111111111111111111111111111111111", "positions_angstrom": [[9.522, 5.212, 6.334], [1.116, 10.161, 7.544], [8.882, 2.516, 6.327], [2.702, 7.362, 12.188], [2.77, 6.05, 5.501], [9.585, 3.62, 18.815], [8.828, 3.955, 5.55], [6.67, 3.954, 8.9], [2.35, 8.626, 5.619], [1.227, 9.735, 5.954], [0.512, 5.777, 11.521], [8.521, 5.625, 12.387], [7.623, 1.512, 6.06], [4.603, 8.244, 10.006], [9.323, 7.994, 6.273], [3.334, 4.426, 9.066], [2.025, 3.406, 5.239], [4.542, 7.228, 8.784], [2.175, 1.933, 7.289], [3.48, 0.458, 10.767], [7.771, 0.755, 10.666], [0.856, 1.765, 9.559], [2.902, 1.891, 11.268], [5.944, 7.46, 7.966], [6.15, 8.318, 6.586], [5.103, 0.421, 10.691], [1.162, 7.293, 11.61], [10.134, 7.992, 9.38], [2.886, 0.207, 9.289], [8.635, 5.38, 7.701], [1.447, 2.0, 5.832], [7.108, 8.884, 10.252], [6.147, 2.667, 10.886], [9.45, 5.622, 11.057], [0.549, 2.792, 13.582], [1.582, 2.699, 10.716], [1.71, 0.561, 5.111], [4.225, 3.096, 9.218], [9.167, 6.912, 10.106], [3.375, 7.465, 6.069], [9.518, 6.581, 5.491], [6.376, 1.124, 11.434], [7.717, 8.217, 6.166], [4.197, 5.751, 9.416], [3.365, 7.484, 7.695], [2.111, 4.739, 6.215], [3.659, 8.58, 12.682], [8.258, 4.146, 8.676], [6.875, 0.624, 7.226], [3.033, 4.495, 7.51], [9.944, 7.774, 7.779], [6.307, 1.088, 12.995], [0.608, 2.951, 11.941], [5.924, 9.937, 6.678], [8.842, 2.826, 7.925], [9.63, 9.474, 9.819], [4.935, 7.755, 5.614], [0.576, 4.932, 6.713], [10.242, 9.147, 5.585], [5.286, 2.293, 15.243], [8.131, 10.02, 9.681], [5.751, 2.721, 9.268], [5.98, 1.523, 8.218], [1.12, 7.807, 10.026], [5.939, 8.007, 10.933], [8.979, 4.341, 10.13], [1.621, 1.625, 14.042], [1.67, 0.915, 8.442], [10.326, 1.927, 5.955], [8.086, 10.448, 8.071], [2.063, 4.097, 10.006], [5.29, 8.418, 12.378], [7.977, 0.959, 20.901], [0.184, 8.158, 12.54], [0.92, 4.474, 24.623], [1.008, 4.99, 19.202], [7.925, 5.919, 23.093], [2.493, 8.991, 18.902], [7.942, 6.175, 20.939], [9.666, 7.593, 20.517], [2.718, 6.148, 19.074], [9.43, 2.701, 13.893], [6.168, 2.083, 22.617], [4.979, 4.256, 15.374], [0.913, 2.03, 24.56], [8.555, 2.797, 16.3], [2.669, 3.326, 24.199], [2.812, 3.635, 18.68], [6.17, 3.333, 24.203], [7.423, 9.02, 14.048], [4.423, 9.724, 24.619], [4.501, 4.94, 19.189], [9.667, 7.326, 22.602], [2.678, 7.6, 20.504], [7.971, 3.45, 20.788], [0.952, 3.469, 20.567], [6.104, 7.656, 20.499], [2.711, 2.4, 20.56], [6.173, 10.053, 22.806], [7.926, 9.731, 24.617], [6.229, 2.234, 20.46], [2.673, 4.797, 22.807], [0.834, 0.919, 20.988], [7.884, 4.878, 19.314], [9.67, 10.052, 22.796], [2.347, 1.185, 18.932], [2.668, 2.076, 22.612], [6.968, 4.142, 14.418], [4.423, 0.667, 23.097], [9.673, 8.58, 24.185], [0.921, 0.664, 23.085], [9.662, 2.08, 22.606], [0.911, 8.729, 20.886], [7.872, 7.805, 17.314], [6.179, 0.958, 18.847], [7.921, 2.038, 24.569], [4.423, 5.915, 23.096], [7.863, 5.319, 17.27], [2.674, 8.578, 24.19], [6.183, 7.331, 22.611], [2.677, 7.324, 22.607], [2.675, 10.049, 22.799], [4.417, 4.476, 24.627], [0.878, 2.659, 16.876], [0.915, 6.183, 20.912], [0.922, 7.283, 24.555], [4.371, 0.982, 20.86], [0.894, 10.128, 19.407], [9.602, 2.253, 20.523], [7.933, 7.287, 24.568], [6.172, 4.803, 22.814], [4.374, 8.738, 20.691], [7.921, 0.671, 23.091], [0.922, 5.91, 23.089], [9.512, 6.568, 16.919], [4.416, 2.033, 24.573], [6.22, 3.715, 19.034], [4.428, 7.284, 24.566], [7.922, 4.481, 24.624], [9.672, 4.797, 22.803], [3.32, 0.881, 16.724], [6.178, 8.581, 24.195], [9.668, 3.327, 24.195], [0.924, 9.724, 24.61], [4.391, 3.506, 20.685], [10.088, 8.018, 15.639], [4.358, 10.233, 18.888], [4.698, 4.87, 13.461], [1.43, 4.16, 15.965], [8.664, 3.97, 14.968], [6.41, 4.743, 12.375], [9.736, 6.181, 19.014], [8.369, 0.145, 16.513], [5.768, 8.647, 14.73], [9.745, 2.401, 17.502], [9.855, 1.075, 18.726], [3.878, 8.911, 14.248], [5.059, 5.232, 17.093], [6.196, 6.304, 18.977], [7.913, 9.781, 18.453], [3.655, 0.882, 14.73], [6.326, 6.466, 11.066], [9.199, 5.648, 15.117], [2.542, 2.316, 17.451], [5.942, 7.095, 15.492], [4.49, 6.19, 20.916], [7.312, 1.037, 15.077], [5.901, 8.811, 18.681], [3.089, 9.928, 11.958], [0.79, 5.353, 17.091], [7.9, 8.657, 20.452], [3.108, 3.552, 16.024], [0.969, 4.176, 14.319], [5.605, 10.225, 15.558], [9.951, 8.846, 18.822], [9.076, 7.665, 13.94], [6.498, 6.539, 17.107]]}, "run_times": ["melt and quench of 2 cells with the learned potential PET-MAD, 64 runs (177 atoms): 2,208 to 4,843 s each on 4 vCPUs (AMD EPYC, Intel Xeon).", "r²SCAN relaxation, 127 runs (177 atoms): 506 to 12,526 s each on 16 vCPUs (AMD EPYC, Intel Xeon).", "HSE06 single point, 4 runs (177 atoms): 598 to 713 s each on 16 vCPUs (AMD EPYC).", "r²SCAN relaxation, with no result as it passed its time limit: 21,604 s on 16 vCPUs (AMD EPYC)."]}